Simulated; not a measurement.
{"formula": "K2MgHf2Se6", "space_group": "C2/m", "property": "electric field gradients and quadrupole couplings", "method": {"name": "r²SCAN+rVV10", "program": "dft", "known_error": "In our tests on 74 crystals, 83 quadrupole couplings of various elements lay typically 10% from the measured ones, and within 25% four times in five, though small ones can be far off."}, "notes": ["The gradients are for atoms at rest. Vzz is the tensor's principal value of largest size. A coupling is the size of eQVzz/h, for the isotope's tabulated quadrupole moment Q (Stone, IAEA, INDC(NDS)-0833, 2021). A site's number counts its element's sites in the structure's order.", "Spin–orbit coupling is left out, which can move the gradients at and beside Hf. In our tests it moved some heavy elements' by next to nothing, and Bi's in Bi₂Se₃ by over half.", "The remaining notes are on the crystal's structure and ground state.", "The gap in r²SCAN+rVV10 is typically 20 to 30% too narrow, by our tests.", "With spin–orbit coupling a gap in r²SCAN+rVV10 is usually too narrow, so it needn't be nearer the real one than the gap without."], "structure": {"cell": {"a": 6.705, "b": 11.631, "c": 8.008, "beta": 105.83}, "sites": [["K", "4g", 0, 0.1638, 0], ["Mg", "2c", 0, 0, 0.5], ["Hf", "4h", 0, 0.333, 0.5], ["Se", "4i", 0.2799, 0, 0.3034], ["Se", "8j", 0.2349, 0.1699, 0.696]], "relaxed_in": "r²SCAN+rVV10", "starting_structure": "a calculated one from the Alexandria database"}, "values": {"sites": {"K": {"Vzz_1e21_V_per_m2": -1.84, "asymmetry": 0.08, "isotope": "39K", "quadrupole_coupling_size_MHz": 2.68, "highest_NQR_line_MHz": 1.34}, "Mg": {"Vzz_1e21_V_per_m2": -0.137, "asymmetry": 0.32, "Vzz_axis": "at 59° to its shortest bond (to Se)", "isotope": "25Mg", "quadrupole_coupling_size_MHz": 0.657, "highest_NQR_line_MHz": 0.193}, "Hf": {"Vzz_1e21_V_per_m2": -1.93, "asymmetry": 0.39, "isotope": "177Hf", "quadrupole_coupling_size_MHz": 157, "highest_NQR_line_MHz": 33.2}, "Se1": {"Vzz_1e21_V_per_m2": -1.36, "asymmetry": 0.01}, "Se2": {"Vzz_1e21_V_per_m2": -1.52, "asymmetry": 0.14}}}, "ground_state": {"method": "r²SCAN+rVV10", "program": "dft", "energy_above_hull_meV_per_atom": 0, "magnetic_order": "none"}, "run_times": {"this_property": ["r²SCAN+rVV10 single point with electric field gradients (11 atoms, 180 k-points): 14 s on 16 vCPUs (AMD EPYC)."]}}